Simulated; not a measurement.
{"formula": "AgCu2PS4", "space_group": "Pmn2_1", "property": "point defect", "of": {"defect": "S vacancy", "site": ["S", "4b", 0.2204, 0.6624, 0.6334]}, "method": {"name": "HSE06 supercell at one k-point, with the atoms held where r²SCAN left them after a search in PBEsol, and corrected for its size", "program": "VASP 6.6.1, with our DFT code for the band gap and the permittivities, and pydefect 0.10.1 for the correction", "known_error": "Seven anion vacancies' levels were 0.5 eV from measured ones on average."}, "notes": ["VASP then ran HSE06 on one of the defect's structures and on the perfect cell, with the atoms held. Those are the states that were stable in r²SCAN or might become so, and the hybrid hasn't tested any other charge. The valence-band top is the perfect cell's highest level, moved by r²SCAN's step from its k-point to the true top, and the gap of 2.4 eV is HSE06's by our DFT code.", "The remaining notes are on the crystal's structure and ground state.", "r²SCAN puts Cu's and Ag's filled d levels too high, so such a compound's gap is typically 0.6 to 1.1 eV too narrow, and can close."], "caution": "Some of these results are doubtful; see the notes after them.", "structure": {"cell": {"a": 7.634, "b": 6.267, "c": 6.176}, "sites": [["Ag", "2a", 0, 0.1481, 0], ["Cu", "4b", 0.2486, 0.3189, 0.501], ["P", "2a", 0, 0.813, 0.5087], ["S", "2a", 0, 0.1344, 0.5936], ["S", "2a", 0, 0.7789, 0.1741], ["S", "4b", 0.2204, 0.6624, 0.6334]], "relaxed_in": "r²SCAN", "starting_structure": "a calculated one from the Materials Project"}, "values": {"host_band_gap_eV": 2.42, "stable_charges": [0], "further_charges_may_be_stable": true, "transition_levels": []}, "ground_state": {"method": "r²SCAN", "program": "our DFT code", "energy_above_hull_meV_per_atom": 0, "magnetic_order": "none"}, "notes_on_the_results": {"notes": ["Charges from +2 to 0 were calculated, in a supercell of 64 atoms whose images lie 11.6 Å apart. There, at one mean-value k-point, away from Γ, VASP relaxed eight defect structures with PBEsol, and then, with r²SCAN, the best at each charge that the defect held. A relaxation stops, often at its first step in the second functional, once it is predicted to gain under 4 meV more in the first or 8 meV in the second, and that gain is counted. One that runs out of steps may have up to 50 meV left. The size correction (after Kumagai and Oba) uses a static permittivity of 9.3 to 9.8 by axis. Of three sites it is on the one that is lowest at a charge of +2, by 0.11 and 0.29 eV in PBEsol. Its other charges were started only there, and on another site its levels may differ.", "The defect seems to be neutral at every Fermi level, with no level found in the gap. No positive state was found to be stable in the gap. No negative state was found to be stable in the gap.", "Counting from the valence-band top, the study from r²SCAN's energies, in the same gap, has no level in the gap.", "At a charge of 0, its nearest P (at first 2.08 Å away) moves about 0.3 Å inwards, and its 2 nearest Cu (at first 2.29 to 2.31 Å away) move about 0.65 Å outwards.", "No run was made at a negative charge, since the search stops where PBEsol shows no level of the defect's own for more electrons, so such a state isn't ruled out.", "The study in r²SCAN has these doubts, which the hybrid hasn't tested. A separate search, for the crystal's doping limits, found this defect lower, with a formation energy at the valence-band top of 3.16 eV at a charge of −1 and 5.00 eV at −2, though perhaps on another site. So a stable charge or a level may be missing or wrong here.", "HSE06 often makes so wide a gap too narrow, by a few tenths of an eV or, in the widest, by over 2 eV, so levels may lie further from one edge or both than is given, and one just inside the true gap may be missed."]}, "run_times": {"this_property": ["Our DFT code, r²SCAN single point (16 atoms, 36 k-points): 14 s on 4 vCPUs (AMD EPYC).", "Our DFT code, HSE06 single point with band energies (16 atoms, 36 k-points, bands at 4 k-points): 96 s on 16 vCPUs (AMD EPYC).", "Our DFT code, r²SCAN single point with band energies (16 atoms, 64 k-points, bands at 4 k-points): 18 s on 4 vCPUs (AMD EPYC).", "Our DFT code, r²SCAN DFPT Γ-point phonons, permittivity and Born charges with their ground state (16 atoms, 54 k-points, 54-point k-mesh for the density and further k-points of its own for the field's response): 81 s on 16 vCPUs (AMD EPYC).", "pydefect, finite-size charge corrections, 5 runs: 2 to 4 s each on 4 vCPUs, summing to 14 s.", "Its runs, timed or not, include those on the perfect crystal, and the semilocal search for the defect's structures."]}}